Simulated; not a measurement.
{"formula": "GdSbSe", "space_group": "P4/nmm", "property": "Mössbauer parameters", "of": {"nucleus": "155Gd"}, "method": {"name": "r²SCAN+rVV10", "program": "dft", "known_error": "In our tests its isomer shifts missed 17 measured ones by 0.02 mm/s on average, of a range of 0.7."}, "notes": ["The parameters are for atoms at rest. Velocities are for the γ ray of 86.5 keV. The coupling is eQVzz, for the ground level's tabulated quadrupole moment Q of +1270 mb (Stone, IAEA, INDC(NDS)-0833, 2021).", "The isomer shift is against a source in SmPd₃, from the density at the nucleus by a straight line that is fitted to the measured shifts of 17 sites. Thirteen of those sites are in closely related silicides, and none is in an oxide. In our tests on three metals, Vzz was 0.4 to 1.6 times the measured one.", "Spin–orbit coupling is left out, which can move the gradients at and beside Gd and Sb. In our tests it moved some heavy elements' by next to nothing, and Bi's in Bi₂Se₃ by over half.", "The gradients are those of the magnetic state, whose order, uneven filling of the orbitals or slight distortion can give a site a gradient or an asymmetry that the structure's symmetry forbids."], "caution": "The crystal's structure or ground state is in some doubt; see the notes after the results.", "structure": {"origin_choice": 2, "cell": {"a": 4.146, "c": 8.9}, "sites": [["Gd", "2c", 0.25, 0.25, 0.2966], ["Sb", "2a", 0.75, 0.25, 0], ["Se", "2c", 0.25, 0.25, 0.6268]], "relaxed_in": "r²SCAN+rVV10", "starting_structure": "a calculated one from the Alexandria database"}, "values": {"sites": {"Gd": {"isomer_shift_mm_per_s": 0.64, "quadrupole_coupling_mm_per_s": -0.72, "Vzz_1e21_V_per_m2": -1.63, "asymmetry": 0.04, "Vzz_axis": "along c (towards a neighbouring Se)"}}}, "ground_state": {"method": "r²SCAN+rVV10", "program": "dft", "energy_above_hull_meV_per_atom": 0, "magnetic_order": "antiferromagnetic"}, "notes_on_the_results": {"notes": ["No hyperfine field is given, since in our tests at Eu and Gd its contact part was 3 to 8 times the whole measured field.", "The remaining notes are on the crystal's structure and ground state.", "r²SCAN+rVV10 can choose the wrong magnetic order in a metal."]}, "run_times": {"this_property": ["r²SCAN+rVV10 single point with electric field gradients (12 atoms, 192 k-points, spin-polarised): 38 s on 16 vCPUs (Intel Xeon)."]}}